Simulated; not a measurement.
{"series": "Knocking atoms off GaAs(100)-(2×2), ending in As–S pairs, along the normal", "what_changes": "the kicked atoms", "about": "These values are gathered from the members' own records, and the series may have further members that aren't given here. A pair of members is compared in the methods that have both. The methods disagree on it if two put it in opposite orders, each by more than any stated margin, and it's otherwise too close to tell if one is within that margin. Signs are counted likewise. A percentage is null where the mean size is within the margin. Agreement between methods doesn't show that they're right.", "quantities": [{"quantity": "the least kick that takes it off, in eV", "methods_and_checks": ["Molecular dynamics in r²SCAN in VASP, on few k-points, with each threshold found to within 3%. Where surfaces are compared, each has one site, chosen for its few bonds to the host, and beside a foreign atom if any is. It needn't be the easiest site. A group's atoms all get the same velocity, and the threshold for a recoil of just one of them could be quite different. A sample was searched again in other functionals. Three thresholds in r²SCAN were checked against electron-beam damage. A threshold's largest part is the energy to free an atom, which was checked by 24 elements' cohesive energies, without zero-point or spin–orbit terms. In r²SCAN those are a mean of 0.36 eV (6%) off, and the differences between elements 0.51 eV (25%), of which 94% have the right sign. The three thresholds meet the marks that were set beforehand, and those differences miss theirs, of 20%. Neither check has a surface of this sort, so it's unchecked."], "members": [{"member": "As from atom 65, with 3 bonds to Ga and S", "r²SCAN": 6.57}, {"member": "AsS from atom 65, with 4 bonds to Ga", "r²SCAN": 7.4}, {"member": "Ga from atom 56, with 4 bonds to As and S", "note": "It probably has to squeeze past another atom. After a weaker kick it comes back while moving fast sideways, and might then bounce off.", "r²SCAN": 8.99}, {"member": "GaS from atom 56, with 5 bonds to As and Ga", "note": "It probably has to squeeze past another atom.", "r²SCAN": 12.1}, {"member": "S from atom 64, with 3 bonds to As and Ga", "r²SCAN": 7.07}]}, {"quantity": "the frozen removal energy, in eV", "methods_and_checks": ["In VASP, on few k-points. The energy to take the kicked atoms far away with every atom frozen, theirs and the slab's, as single points on the r²SCAN structure. The slab and the free atoms are each neutral, and each the lowest that a few starting spins led to. The other methods start from r²SCAN's electronic states, and only rVV10 has long-range dispersion. Nothing relaxes, so it's more than a desorption energy. It can't be measured."], "members": [{"member": "As from atom 65, with 3 bonds to Ga and S", "r²SCAN": 5.08, "r²SCAN+rVV10": 5.26, "PBEsol": 5.43, "RPBE": 4.43, "HSE06": 5.08}, {"member": "AsS from atom 65, with 4 bonds to Ga", "r²SCAN": 7.09, "r²SCAN+rVV10": 7.39, "PBEsol": 7.04, "RPBE": 5.83, "HSE06": 7.18}, {"member": "Ga from atom 56, with 4 bonds to As and S", "r²SCAN": 6.49, "r²SCAN+rVV10": 6.7, "PBEsol": 6.59, "RPBE": 5.38, "HSE06": 6.62}, {"member": "GaS from atom 56, with 5 bonds to As and Ga", "r²SCAN": 7.41, "r²SCAN+rVV10": 7.76, "PBEsol": 7.75, "RPBE": 6.05, "HSE06": 7.52}, {"member": "S from atom 64, with 3 bonds to As and Ga", "r²SCAN": 5.91, "r²SCAN+rVV10": 6.07, "PBEsol": 6.23, "RPBE": 5.28, "HSE06": 5.91}], "agreement": {"margin": 0.1, "all methods": {"on_each_member's_sign": {"agree": 5, "disagree": 0}, "on_each_pair's_order": {"agree": 9, "disagree": 0, "too_close_to_tell": 1}}, "r²SCAN+rVV10 against r²SCAN": {"on_each_member's_sign": {"agree": 5, "disagree": 0}, "on_each_pair's_order": {"agree": 10, "disagree": 0}, "mean_difference": 0.24, "mean_absolute_difference_as_percent_of_the_mean_size": 3.8, "mean_absolute_difference_in_changes_between_members_as_percent_of_their_mean_size": 8.6}, "PBEsol against r²SCAN": {"on_each_member's_sign": {"agree": 5, "disagree": 0}, "on_each_pair's_order": {"agree": 10, "disagree": 0}, "mean_difference": 0.212, "mean_absolute_difference_as_percent_of_the_mean_size": 3.6, "mean_absolute_difference_in_changes_between_members_as_percent_of_their_mean_size": 17.8}, "RPBE against r²SCAN": {"on_each_member's_sign": {"agree": 5, "disagree": 0}, "on_each_pair's_order": {"agree": 9, "disagree": 0, "too_close_to_tell": 1}, "mean_difference": -1.0, "mean_absolute_difference_as_percent_of_the_mean_size": 15.7, "mean_absolute_difference_in_changes_between_members_as_percent_of_their_mean_size": 35.4}, "HSE06 against r²SCAN": {"on_each_member's_sign": {"agree": 5, "disagree": 0}, "on_each_pair's_order": {"agree": 10, "disagree": 0}, "mean_difference": 0.066, "mean_absolute_difference_as_percent_of_the_mean_size": 1.0, "mean_absolute_difference_in_changes_between_members_as_percent_of_their_mean_size": 6.3}}}]}